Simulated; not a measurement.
{"formula": "BiZnVO5", "space_group": "P2_1/c", "property": "electric field gradients and quadrupole couplings", "method": {"name": "r²SCAN", "program": "dft", "known_error": "In our tests on 74 crystals, 83 quadrupole couplings of various elements lay typically 10% from the measured ones, and within 25% four times in five, though small ones can be far off."}, "notes": ["The gradients are for atoms at rest. Vzz is the tensor's principal value of largest size. A coupling is the size of eQVzz/h, for the isotope's tabulated quadrupole moment Q (Stone, IAEA, INDC(NDS)-0833, 2021, and for Bi arXiv:2503.19488). A site's number counts its element's sites in the structure's order. The gradients are calculated with harder PAW data than usual, which can change the gradients at elements other than Bi by about a tenth.", "Spin–orbit coupling is left out, which can move the gradients at and beside Bi. In our tests it moved some heavy elements' by next to nothing, and Bi's in Bi₂Se₃ by over half.", "The remaining notes are on the crystal's structure and ground state.", "With spin–orbit coupling a gap in r²SCAN is usually too narrow, so it needn't be nearer the real one than the gap without."], "caution": "Some of these results are doubtful; see the notes after them.", "structure": {"cell": {"a": 5.266, "b": 11.692, "c": 7.867, "beta": 112.78}, "sites": [["Bi", "4e", 0.0696, 0.0946, 0.1825], ["Zn", "4e", 0.4504, 0.0823, 0.8286], ["V", "4e", 0.1832, 0.6494, 0.9695], ["O", "4e", 0.1589, 0.1729, 0.6358], ["O", "4e", 0.2483, 0.5756, 0.1707], ["O", "4e", 0.2368, 0.0248, 0.9823], ["O", "4e", 0.2936, 0.5692, 0.8252], ["O", "4e", 0.3197, 0.715, 0.51]], "relaxed_in": "r²SCAN", "starting_structure": "a calculated one from the Materials Project"}, "values": {"sites": {"Bi": {"Vzz_1e21_V_per_m2": -59.0, "asymmetry": 0.44, "Vzz_axis": "at 16° to its shortest bond (to O)", "isotope": "209Bi", "quadrupole_coupling_size_MHz": 602, "highest_NQR_line_MHz": 98.8}, "Zn": {"Vzz_1e21_V_per_m2": 3.89, "asymmetry": 0.61, "isotope": "67Zn", "quadrupole_coupling_size_MHz": 11.5, "highest_NQR_line_MHz": 3.24}, "V": {"Vzz_1e21_V_per_m2": 2.34, "asymmetry": 0.34, "isotope": "51V", "quadrupole_coupling_size_MHz": 2.94, "highest_NQR_line_MHz": 0.624}, "O1": {"Vzz_1e21_V_per_m2": 2.65, "asymmetry": 0.26, "isotope": "17O", "quadrupole_coupling_size_MHz": 1.64, "highest_NQR_line_MHz": 0.487}, "O2": {"Vzz_1e21_V_per_m2": -3.01, "asymmetry": 0.36, "isotope": "17O", "quadrupole_coupling_size_MHz": 1.86, "highest_NQR_line_MHz": 0.545}, "O3": {"Vzz_1e21_V_per_m2": 3.6, "asymmetry": 0.89, "isotope": "17O", "quadrupole_coupling_size_MHz": 2.23, "highest_NQR_line_MHz": 0.599}, "O4": {"Vzz_1e21_V_per_m2": -4.38, "asymmetry": 0.38, "isotope": "17O", "quadrupole_coupling_size_MHz": 2.71, "highest_NQR_line_MHz": 0.793}, "O5": {"Vzz_1e21_V_per_m2": -3.1, "asymmetry": 0.53, "isotope": "17O", "quadrupole_coupling_size_MHz": 1.92, "highest_NQR_line_MHz": 0.55}}}, "ground_state": {"method": "r²SCAN", "program": "dft", "energy_above_hull_meV_per_atom": 11, "magnetic_order": "none"}, "notes_on_the_results": {"notes": ["By Löwdin's projections, Bi's p orbital along the axis of Vzz holds 0.65 electrons, and the two across it 0.49 each on average. These counts move charge from anions to cations, so they compare only between sites with like neighbours, and to about 0.03 electron. In our tests an imbalance of under 0.2 electron followed the gradient poorly.", "Where the asymmetry is near 1, Vzz's sign and axis say little.", "The remaining notes are on the crystal's structure and ground state.", "Learned potentials relaxed some other structures of this formula and put them higher, and DFT didn't calculate them, so one may still be lower.", "The ground state's band edges weren't searched for again with spin–orbit coupling, so its gap with that may be too wide.", "Without spin–orbit coupling, a wide gap in r²SCAN of an oxide of Bi is typically within about 10% of the measured edge of absorption."]}, "run_times": {"this_property": ["r²SCAN single point with electric field gradients (32 atoms, 108 k-points, 800 eV cutoff): 61 s on 16 vCPUs (AMD EPYC).", "r²SCAN single point (32 atoms, 108 k-points): 36 s on 16 vCPUs (AMD EPYC).", "Together these used 26 vCPU-minutes."]}}